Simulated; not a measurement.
{"formula": "HfSi2", "space_group": "Cmcm", "property": "dilute substitutional solute", "of": {"solute": "Ga"}, "method": {"name": "r²SCAN supercell, relaxed in a fixed cell and corrected for its strain", "program": "dft", "known_error": "In pure non-magnetic metals, plain r²SCAN missed 22 measured heats of solution by 0.13 eV on average and up to 0.5, 32 changes of volume by 0.6 Å³ and up to 3.8, with transition metals' the worst, and 18 bindings with a vacancy by 0.07 eV and up to 0.2, and all three heats at saturation were 0.3 to 0.7 eV too high; no compound was checked."}, "notes": ["One atom of Ga took the place of one of Si or Hf in a supercell of 54 atoms that repeats every 9.8 Å, and the atoms were relaxed in the fixed cell. Each of three unlike sites was calculated.", "An element's sites are numbered in the order in which the structure lists them.", "The values leave out spin–orbit coupling."], "values": {"replaces": "Si", "site": ["Si", "4c", 0, 0.7498, 0.25], "heat_of_solution_from_its_element_eV": -0.18, "chemical_potential_of_the_replaced_atom_for_that_heat_from_its_element_eV": 0.0, "heat_of_solution_at_saturation_eV": -0.18, "change_of_volume_Å3_per_solute_atom": 1.7}, "structure": {"cell": {"a": 3.655, "b": 14.587, "c": 3.642}, "sites": [["Hf", "4c", 0, 0.1058, 0.25], ["Si", "4c", 0, 0.4468, 0.25], ["Si", "4c", 0, 0.7498, 0.25]], "relaxed_in": "r²SCAN", "starting_structure": "a measured one from the Crystallography Open Database"}, "ground_state": {"method": "r²SCAN", "program": "dft", "energy_above_hull_meV_per_atom": 10, "magnetic_order": "none"}, "notes_on_the_results": {"notes": ["Its heat of solution on Si2 is −0.18 eV, counted from α-Ga (space group Cmce), so dissolving it gives off heat. That is for the growth of the host that favours the solute most, with a chemical potential, counted from the element at 0 K, of 0.00 eV for Si, in equilibrium with elemental Si. The heat would be −0.18 eV on Si1 and 2.57 eV on Hf, in the growth that favours each. None of the compounds of Ga that were calculated would form first in that growth, so the heat at saturation is the same. With little or no cost even then, it may dissolve far beyond the dilute limit, or form a compound that isn't listed.", "With the Ga on Si2, relaxing moves the nearest atoms: 4 Si by 0.02 Å outwards; 4 Hf by 0.04 Å outwards. The Ga stays on the site, and as nearest neighbours has 4 Si at 2.60 Å and 4 Hf at 2.82 Å. By the cell's stress and the host's bulk modulus, each atom of Ga would swell the crystal by 1.7 Å³, or 10% of a mean atom's volume. This state has no moments, and no run started with one on the solute.", "On Si1 the Ga would change the volume by +2.4 Å³, and has 2 Si at 2.43 Å and 4 Hf at 2.71 Å. On Hf it would change the volume by +4.4 Å³, and has 10 Si at 2.60 to 3.23 Å.", "No site between the atoms was calculated. Each cell was relaxed again after the Ga had been pushed 0.3 Å off its place, so that no symmetry could hold it. That gained no more than 0.02 eV. A lower form may still have been missed. Zero-point motion and the entropy of vibrations are left out."]}, "run_times": {"this_property": ["Choice of a supercell: 4 s on 16 vCPUs (AMD EPYC).", "r²SCAN single point (6 atoms, 1,620 k-points): 50 s on 4 vCPUs (Intel Xeon 6975P-C).", "r²SCAN single point, 5 runs: from 24 s (6 atoms, 1,620 k-points) to 5.2 min (54 atoms, 180 k-points) on 16 vCPUs (AMD EPYC), summing to 15 min.", "r²SCAN relaxation in a fixed cell, 9 runs (54 atoms, 3×3×3 k-mesh): from 60 s (4 steps) to 87 s (6 steps) on 16 vCPUs (AMD EPYC), summing to 11 min.", "Together these used 7.0 vCPU-hours.", "Its runs, timed or not, include those on the perfect crystal, but not any shared ones behind its elements' energies and its competing phases."]}}